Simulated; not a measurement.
{"formula": "La2CuN", "space_group": "Cmcm", "property": "orbital make-up of the electronic states", "method": {"name": "r²SCAN, with Löwdin's projections of the states", "program": "our DFT code", "known_error": "In our tests on 61 crystals, our DFT code and VASP agreed within 0.05 eV on a centre and 1 point on a share nine times in ten, but another choice of orbitals often changes a share by 10 to 60% of itself, and typically moves a centre by 0.1 eV, or by 0.3 for an early metal's d and 0.7 for a metal's p."}, "notes": ["Our DFT code projects the states on free atoms' orbitals, made orthogonal by Löwdin's method, and our own script averages over energy, so counts and shares are approximate.", "A shell's centre is the mean energy of the middle 80% of its filled states, over all its element's atoms, and its marks are the means around their 10% and 90% points. Its count includes its share of the bonds, so a formally empty shell has one too.", "What a shell has below the lowest energy that is counted, as in the 2s bands of N, O and F, is left out, so its count can be short.", "Energies are from the Fermi level, and states are counted down to −12 eV. A shell may have gaps between its marks, so its centre is a mean and needn't be a level. Weight in a distant band can pull a mark far out, and the centre too.", "Densities of states are of both spins, and are converged to about 5%, except beside narrow peaks and in dips. Those at the Fermi level are averaged over about 0.1 eV, so beside a steep edge they take in its tail.", "The rest of the states lies in shells that aren't named, such as most elements' outer s, or in no orbital, as between the atoms. Most metals' empty p shells aren't projected on, so their neighbours' counts and shares take in part of that weight.", "The d shell of La is wide enough to take in part of the neighbours' states, so its weight in the filled states and at the Fermi level can be too high.", "The f shell of La is empty in the free atom, so its count is mixed in from other states, and its weight in the filled states and at the Fermi level depends much on the projection."], "values": {"filled_shells": {"La 5d": {"electrons_per_atom": 1.9, "centre_eV": -2.13, "lower_mark_eV": -3.9, "upper_mark_eV": -0.2}, "La 4f": {"electrons_per_atom": 0.2, "centre_eV": -2.14, "lower_mark_eV": -3.5, "upper_mark_eV": -0.2}, "Cu 3d": {"electrons_per_atom": 9.7, "centre_eV": -3.33, "lower_mark_eV": -3.9, "upper_mark_eV": -2.7}, "N 2p": {"electrons_per_atom": 3.9, "centre_eV": -2.79, "lower_mark_eV": -3.6, "upper_mark_eV": -2.1}}, "states_at_the_fermi_level_per_eV_per_atom": 0.67, "mean_states_per_eV_per_atom_in_ranges_from_the_fermi_level": {"−1.5 to 0 eV": 0.36, "−0.3 to 0 eV": 0.58, "0 to 0.3 eV": 0.73, "0 to 1.5 eV": 0.75}, "shares_at_the_fermi_level_percent": {"La 5d": 67, "La 4f": 8, "N 2p": 5, "Cu 3d": 4, "the rest": 17}, "states_at_the_fermi_level_per_eV_per_atom_of_its_element": {"La 5d": 0.9, "La 4f": 0.1, "Cu 3d": 0.1, "N 2p": 0.12}}, "structure": {"cell": {"a": 3.838, "b": 22.851, "c": 3.903}, "sites": [["La", "4c", 0, 0.0855, 0.25], ["La", "4c", 0, 0.3023, 0.25], ["Cu", "4c", 0, 0.4675, 0.25], ["N", "4c", 0, 0.1952, 0.25]], "relaxed_in": "r²SCAN", "starting_structure": "a calculated one from the Alexandria database"}, "ground_state": {"method": "r²SCAN", "program": "our DFT code", "energy_above_hull_meV_per_atom": 47, "magnetic_order": "none"}, "notes_on_the_results": {"notes": ["Within 1.5 eV of the Fermi level the density of states, per eV and atom and averaged over about 0.1 eV, is highest (1.08) at the upper end of that range. Within 1.5 eV of the Fermi level it is lowest (0.068) at −1.15 eV."]}, "run_times": {"this_property": ["Our DFT code, r²SCAN single point with density of states (8 atoms, 9×9×9 k-mesh, 17×17×17 k-mesh for the density of states): 45 s on 16 vCPUs (AMD EPYC)."]}}